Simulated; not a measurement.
{"formula": "Ba2Mg5Ga3", "space_group": "Ibam", "property": "relaxed structure and formation energy", "method": {"name": "r²SCAN", "program": "dft", "known_error": "On alloys and other crystals with few anions or none in our tests, it missed measured formation enthalpies by 0.05 eV per atom and volumes by 1.5% on average. Its competing phases and elements may have used any of our builds. Put on one zero, their energies agreed within 0.13 meV per atom in nine of ten, but about one magnetic run in fifty ended in another state."}, "notes": ["A learned potential took the relaxation's first steps, and DFT finished it. No distortion of lower symmetry was looked for, except any that an order of spins or orbitals brings, so the crystal may be unstable against one.", "The hull is built from a list of measured and predicted phases of these elements, in the same method. Most of those were relaxed by a learned potential and then loosely by DFT, which in a few left the potential's cell as it was.", "The states at the Fermi level are averaged over about 0.1 eV.", "A label such as Mg1 counts that element's sites, in the structure's order.", "The formation energy is relative to bcc Ba, hcp Mg and α-Ga.", "Our list of phases has no other structure of this formula, so none was compared."], "structure": {"cell": {"a": 11.689, "b": 13.757, "c": 6.811}, "sites": [["Ba", "8j", 0.2409, 0.3771, 0], ["Mg", "4a", 0, 0, 0.25], ["Mg", "8g", 0, 0.2309, 0.25], ["Mg", "8j", 0.1256, 0.6146, 0], ["Ga", "4b", 0.5, 0, 0.25], ["Ga", "8j", 0.137, 0.1231, 0]], "relaxed_in": "r²SCAN", "before_relaxation": {"source": "a calculated one from the Alexandria database", "space_group": "Ibam", "cell": {"a": 11.727, "b": 13.757, "c": 6.87}, "sites": [["Ba", "8j", 0.2412, 0.3775, 0], ["Mg", "4a", 0, 0, 0.25], ["Mg", "8g", 0, 0.2328, 0.25], ["Mg", "8j", 0.1246, 0.6164, 0], ["Ga", "4b", 0.5, 0, 0.25], ["Ga", "8j", 0.138, 0.1232, 0]]}}, "values": {"formation_energy_eV_per_atom": -0.261, "energy_above_hull_meV_per_atom": 55, "cohesive_energy_eV_per_atom": 2.38, "band_gap_eV": 0.0, "states_at_fermi_level_per_eV_per_atom": 0.61, "unenhanced_sommerfeld_coefficient_mJ_per_K2_per_mol_of_atoms": 1.43, "density_g_per_cm3": 3.67, "volume_Å3_per_atom": 27.38, "magnetic_order": "none", "dimensions_of_bonding": 3, "is_polar": false, "nearest_neighbours_Å": {"Mg–Ga": 2.75, "Ba–Mg": 3.54}, "neighbours": {"Ba": "10 Mg at 3.54 to 3.93 Å and 6 Ga (1 at 3.67, 2 at 3.69 and 3 at 3.70 Å)", "Mg1": "4 Ga at 2.89 Å, 4 Mg (2 at 3.18 and 2 at 3.41 Å) and 4 Ba at 3.86 Å [distorted cuboctahedron]", "Mg2": "2 Ga at 2.77 Å (115° apart), 5 Mg (2 at 3.09, 1 at 3.18 and 2 at 3.41 Å) and 4 Ba (2 at 3.78 and 2 at 3.86 Å) [1 more Ga at 3.70 Å]", "Mg3": "3 Ga (2 at 2.75 and 1 at 2.78 Å), 2 Mg at 3.09 Å and 4 Ba (1 at 3.54, 2 at 3.66 and 1 at 3.93 Å)", "Ga1": "4 Mg at 2.75 Å, 2 Ga at 3.41 Å and 4 Ba at 3.70 Å", "Ga2": "5 Mg (2 at 2.77, 1 at 2.78 and 2 at 2.89 Å) and 4 Ba (1 at 3.67, 2 at 3.69 and 1 at 3.70 Å)"}, "lowest_mixture_of_other_formulas": [{"formula": "BaMg5Ga2", "space_group": "Immm", "share_of_atoms": 0.533, "formation_energy_eV_per_atom": -0.261, "structure_is_from": "OQMD"}, {"formula": "BaMgGa", "space_group": "P4/nmm", "share_of_atoms": 0.3, "formation_energy_eV_per_atom": -0.372, "structure_is_from": "OQMD"}, {"formula": "BaMg2Ga2", "space_group": "I4/mmm", "share_of_atoms": 0.167, "formation_energy_eV_per_atom": -0.389, "structure_is_from": "OQMD"}], "energy_above_that_mixture_meV_per_atom": 55}, "notes_on_the_results": {"notes": ["No moments survive from a start with parallel spins."]}, "run_times": {"relaxation_and_ground_state": ["The learned potential PET-MAD, first guess at the structure, which DFT may not use (20 atoms): 9 s on 4 vCPUs (Intel Xeon).", "r²SCAN single point, 2 runs (20 atoms): 19 s (72 k-points, light settings) and 44 s (24 k-points, spin-polarised) on 4 vCPUs (Intel Xeon).", "r²SCAN single point, 2 runs (20 atoms): 20 s (72 k-points, spin-polarised, light settings) and 21 s (192 k-points) on 16 vCPUs (Intel Xeon).", "r²SCAN relaxation (20 atoms, 80 k-points, 4 steps): 19 s on 16 vCPUs (Intel Xeon).", "r²SCAN single point with band energies (20 atoms, 96 k-points, bands at 101 k-points): 44 s on 16 vCPUs (Intel Xeon).", "Together these used 33 vCPU-minutes."]}}